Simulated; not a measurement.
{"formula": "Rb2SrCaF6", "space_group": "P2_1/c", "property": "band gap", "method": {"name": "HSE06, without phonons or spin–orbit coupling, but for the values that name the coupling", "program": "dft"}, "notes": ["HSE06's band edges were sought on its k-mesh, at points where the ground state's bands lie at or near their edges, and where its own levels pointed to a narrower gap. So a place that symmetry doesn't fix is usually taken from those bands, and is only rough.", "Coordinates of k are in the reciprocal axes of the conventional cell."], "structure": {"cell": {"a": 6.411, "b": 6.457, "c": 11.106, "beta": 125.1}, "sites": [["Rb", "4e", 0.2577, 0.0316, 0.7504], ["Sr", "2a", 0, 0, 0], ["Ca", "2d", 0.5, 0, 0.5], ["F", "4e", 0.1888, 0.02, 0.2582], ["F", "4e", 0.2593, 0.7075, 0.0363], ["F", "4e", 0.3314, 0.2226, 0.0375]], "relaxed_in": "r²SCAN", "starting_structure": "a calculated one from the Alexandria database"}, "values": {"band_gap_eV": 8.56, "gap_type": "indirect", "valence_top_at": "near k = (0.5, 0.43, −0.33)", "conduction_bottom_at": "Γ", "least_direct_gap_eV": 8.59, "least_direct_gap_at": "Γ", "band_gap_with_spin_orbit_eV": 8.56}, "ground_state": {"method": "r²SCAN", "program": "dft", "energy_above_hull_meV_per_atom": 24, "band_gap_eV": 7.28, "magnetic_order": "none"}, "notes_on_the_results": {"notes": ["Spin–orbit coupling doesn't change the gap in r²SCAN on this structure, and so is taken not to change HSE06's."], "on_the_method": {"known_error": "In our tests on 19 halides to which it gave over 6 eV, HSE06 was 2 eV narrower than the measured gap on average."}}, "run_times": {"this_property": ["HSE06 single point with band energies (20 atoms, 18 k-points, bands at 8 k-points): 33 s on 16 vCPUs (Intel Xeon).", "r²SCAN+SOC single point with band energies (20 atoms, 24 k-points, with a search for the band edges over many further k-points): 13 s on 16 vCPUs (AMD EPYC).", "Together these used 12 vCPU-minutes.", "Of these, the runs added for a study of the band edges with spin–orbit coupling (methods run: r²SCAN+SOC) used 3.5 vCPU-minutes.", "A calculation may also rest on runs that weren't added for it."]}}